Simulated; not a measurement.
{"formula": "Mg2SnBi", "space_group": "P4/mmm", "property": "plasma frequency and Fermi velocity", "method": {"name": "r²SCAN+rVV10", "program": "The DFT code and BoltzTraP2 26.3.1", "known_error": "In our tests on 28 metals, its plasma frequencies missed the measured ones by 13% in the median and were mostly too high, most of all in the magnets Fe and FeSn, at 1.7 and 2.6 times the measured."}, "notes": ["BoltzTraP2 interpolated the bands from 486 irreducible k-points. The sums over the Fermi surface are at 300 K, without spin–orbit coupling. The plasma frequency is Drude's, unscreened. All electrons are taken to have one mean free path λ, which isn't calculated. Correlations that make electrons heavier are left out."], "values": {"plasma_frequency_eV": 9.24, "rms_fermi_velocity_1e5_m_per_s": 14.3, "resistivity_times_mean_free_path_1e-16_ohm_m2": 8.54, "lowest_plasma_frequency_eV": 7.52, "highest_plasma_frequency_eV": 9.99, "resistivity_times_mean_free_path_along_best_axis_1e-16_ohm_m2": 7.58, "resistivity_times_mean_free_path_along_worst_axis_1e-16_ohm_m2": 11.4}, "structure": {"cell": {"a": 4.868, "c": 4.175}, "sites": [["Mg", "2e", 0, 0.5, 0.5], ["Sn", "1a", 0, 0, 0], ["Bi", "1c", 0.5, 0.5, 0]], "relaxed_in": "r²SCAN+rVV10", "starting_structure": "a calculated one from the Alexandria database"}, "ground_state": {"method": "r²SCAN+rVV10", "program": "dft", "energy_above_hull_meV_per_atom": 161, "magnetic_order": "none"}, "notes_on_the_results": {"notes": ["The plasma frequency is 9.99 eV in the ab plane and 7.52 along c, with a root mean square of 9.24. On their own k-mesh, these sums have 0.39 states per eV and atom at the Fermi level.", "The resistivity times λ is 7.58 × 10⁻¹⁶ Ω m² in the ab plane and 11.4 along c, with a harmonic mean of 8.54."]}, "run_times": {"this_property": ["r²SCAN+rVV10 single point with band energies, 4 runs (4 atoms, 432 k-points): from 8 s (bands at 84 k-points) to 13 s (bands at 320 k-points) on 4 vCPUs (AMD EPYC), summing to 42 s.", "r²SCAN+rVV10 single point with band energies (4 atoms, 432 k-points, bands at 486 k-points): 6 s on 16 vCPUs (AMD EPYC).", "BoltzTraP2, band interpolation and Boltzmann transport, 3 runs (4 atoms, 4 bands): from 8 s (84 irreducible k-points) to 11 s (486 irreducible k-points) on 4 vCPUs (AMD EPYC), summing to 27 s.", "Together these used 6.2 vCPU-minutes."]}}